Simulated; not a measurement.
{"subject": "Diffusion of P along the Σ9 (114)[1-10] symmetric tilt boundary of W (bcc)", "series": ["Solutes and the host's own atoms diffusing along the Σ9 (114)[1-10] symmetric tilt boundary of W (bcc), in which the moving element changes", "Diffusion of P along grain boundaries of W (bcc), in which the boundary changes", "Diffusion of P along the Σ9 (114)[1-10] symmetric tilt boundary of metals, in which the host changes"], "method": "Plane-wave PAW r²SCAN, at a cutoff of 330 eV, with no spin–orbit coupling, zero-point energy, tunnelling or entropy. The periodic cell has 136 sites and one defect, 9.0 Å from its images. Its size is fixed, as are the atoms at its second boundary, 13.0 Å away. The perfect crystal's cell has 128 sites, and meshes that are about as dense. A learned potential proposed the defect's forms and the hops between them, some of several atoms at once, within about 4.5 Å of the boundary. An optimiser of ours then relaxed on r²SCAN's forces the forms that might be lowest, and the forms and saddles of the lowest routes, aiming at 0.03 eV/Å, on 4 k-points and with a Gaussian smearing of 0.25 eV. Those runs had no spin. It passed by those of the host's hops that the potential, corrected by the case's DFT results, put about 0.3 eV or more under their route's top. For some lesser hop it found only a path that stays under the route's top, and no saddle. Hops in which atoms pass from site to site in a ring round the cell were left out. Each relaxed hop was traced from end to end, in steps that move no atom by more than about 1 Å, so a short one may have no points but its ends and its top. No frequencies were calculated. Each energy is a single point on 24 k-points, with a search for lower electronic states, extrapolated from a smearing of 0.15 eV. There the program solves a few k-points and interpolates to the rest, and the search's trials take a coarser mesh. The other methods are such single points on r²SCAN's deciding structures, on 24 k-points, scaled to their own volume of W: PBEsol (330 eV, lengths × 0.9952) and RPBE (330 eV, lengths × 1.0091). Lengths, charges and moments are r²SCAN's. A route is a chain of hops that carries P on without end, at least partly along the named direction, and its migration barrier is its highest point over that defect's lowest form. A guest and its vacancy or extra atom travel together, within about half the cell's width, so routes on which they part are left out. Each activation energy counts from the lowest state in its own cell, so where the boundary binds the mover it can have a higher one than the crystal and still carry more. An activation energy adds the cost of forming that defect from the lowest state of P in the same cell, with the host's atoms taken from or given to the perfect crystal.", "known_errors": "In random cases without a gap, a second search, twice as hard and on another potential, changed the easiest direction's value by 0.03 eV on average (2% of the mean value), and by over 0.1 eV in 4 of 32, and the other direction's by 0.02 eV on average (1% of the mean value), and by over 0.1 eV in 3 of 32. In tests, mostly of metals' grain boundaries, a new search in a cell of about twice the area changed the easiest direction's value by 0.15 eV on average (8% of the mean value), and by over 0.1 eV in 7 of 12, and the other direction's by 0.13 eV on average (6% of the mean value), and by over 0.1 eV in 3 of 11. One ordered boundary or interface at 0 K isn't a real one, which is more disordered and has many routes.", "lab_check": "This sort missed its lab check, of activation energies in metals. Differences between guests in one metal were off by 0.41 eV, or 148% of their measured size. Differences between metals' self-diffusion were off by 0.50 eV, or 54% of their measured size. Most guests' measurements are of the triple product, which includes segregation, and were compared with the route's top over the guest in the perfect crystal. The median of three of our higher-energy boundaries stood for a polycrystal. Each was taken in its easiest direction, though a real polycrystal needs the harder ones too.", "clean_boundary": {"method": "r²SCAN", "crystal": "bcc", "sigma": 9, "disorientation_deg": 38.94, "energy_J_m2": 2.654, "excess_volume_A": 0.35, "work_of_separation_J_m2": 5.47, "roomiest_hole_radius_A": 2.22, "roomiest_hole_radius_in_the_bulk_A": 1.77, "repeat_in_coincidence_cells": 1, "found_by": "A search of 4,197 trials on interatomic potentials, ranked by the learned PET-MAD, varied the grains' slide, the boundary's number of atoms and its repeat, at the crystal's composition. r²SCAN relaxed the lowest candidates, and this is the lowest of those that ended soundly, or the simplest that ties with it."}, "doubts": ["Some of these results are doubtful; see the notes after them."], "in_the_perfect_crystal": [{"defect": "P on a site", "searched": {"PET-MAD": {"starts": 5, "forms": 1}, "r²SCAN": {"forms": 1}}, "forms": [{"form": "A", "P": {"neighbours_A": {"W": [2.73, 2.73, 2.73, 2.73, 2.74, 2.74, 2.74, 2.74, 3.17, 3.17, 3.17, 3.17, 3.17, 3.17]}, "next_atom_beyond_those_A": 4.47, "Voronoi_volume_A3": 15.8, "from_the_nearest_W_site_A": 0.0, "Bader_charge_e": -0.93}, "over_the_lowest_form_eV": {"r²SCAN": 0.0}}], "lowest_form_over_the_lowest_state_of_P_here_eV": {"r²SCAN": 0.0, "PBEsol": 0.0, "RPBE": 0.0}}, {"defect": "P in place of W, with one W vacancy", "searched": {"PET-MAD": {"starts": 25, "forms": 5, "paths": 16}, "r²SCAN": {"forms": 2, "paths": 2, "further_tops_looked_at": 1}}, "forms": [{"form": "A", "P": {"neighbours_A": {"W": [2.55, 2.55, 2.56, 2.77, 2.78, 2.78, 3.06, 3.06, 3.07]}, "next_atom_beyond_those_A": 3.51, "Voronoi_volume_A3": 18.5, "from_the_nearest_W_site_A": 0.76, "Bader_charge_e": -0.84}, "emptiest_W_site_before_it_was_emptied": {"neighbours_A": {"W": [2.74, 2.74, 2.74, 2.74, 2.74, 2.74, 2.74, 2.74, 3.17, 3.17, 3.17, 3.17, 3.17, 3.17]}, "next_atom_beyond_those_A": 4.48, "Voronoi_volume_A3": 15.9}, "nearest_atom_to_that_site_now_A": 1.98, "P_to_that_A": 1.98, "over_the_lowest_form_eV": {"r²SCAN": 0.0}}, {"form": "B", "P": {"neighbours_A": {"W": [2.62, 2.62, 2.62, 2.62, 2.85, 2.85, 2.85, 2.85, 3.16, 3.16, 3.17, 3.17, 3.37]}, "next_atom_beyond_those_A": 4.31, "Voronoi_volume_A3": 16.2, "from_the_nearest_W_site_A": 0.2, "Bader_charge_e": -1.0}, "emptiest_W_site_before_it_was_emptied": {"neighbours_A": {"W": [2.74, 2.74, 2.74, 2.74, 2.74, 2.74, 2.74, 2.74, 3.17, 3.17, 3.17, 3.17, 3.17, 3.17]}, "next_atom_beyond_those_A": 4.48, "Voronoi_volume_A3": 15.9}, "nearest_atom_to_that_site_now_A": 2.71, "P_to_that_A": 2.97, "over_the_lowest_form_eV": {"r²SCAN": 0.35}}], "lowest_form_over_the_lowest_state_of_P_here_eV": {"r²SCAN": 2.92, "PBEsol": 2.92, "RPBE": 2.63}, "main_hops": [{"hop": 1, "between_forms": ["B", "B"], "atoms_that_move_A": [["P", 2.77]], "P_at_the_top": {"neighbours_A": {"W": [2.29, 2.29, 2.29, 2.29]}, "next_atom_beyond_those_A": 3.54, "Voronoi_volume_A3": 18.7, "Bader_charge_e": -0.77}, "top_over_its_two_ends_eV": {"r²SCAN": [0.85, 0.85]}, "top_over_the_lowest_form_eV": {"r²SCAN": 1.2}}, {"hop": 2, "between_forms": ["A", "B"], "atoms_that_move_A": [["W", 2.7]], "W_at_the_top": {"neighbours_A": {"P": [2.6], "W": [2.64, 2.64, 2.73, 2.74, 2.74]}, "next_atom_beyond_those_A": 3.16, "Voronoi_volume_A3": 19.4, "Bader_charge_e": 0.22}, "top_over_its_two_ends_eV": {"r²SCAN": [2.14, 1.8]}, "top_over_the_lowest_form_eV": {"r²SCAN": 2.14}}], "lowest_route_in_any_direction": {"hops_in_a_repeat": 5, "repeat_A": 3.17, "highest_hop": 2, "migration_barrier_eV": {"r²SCAN": 2.14, "PBEsol": 1.92, "RPBE": 1.93}}}, {"defect": "P as an interstitial, or on a site beside an interstitial W atom", "searched": {"PET-MAD": {"starts": 35, "forms": 1, "paths": 33}, "r²SCAN": {"forms": 1, "paths": 1, "further_tops_looked_at": 1}}, "forms": [{"form": "A", "P": {"neighbours_A": {"W": [2.13, 2.13, 2.32, 2.32, 2.32, 2.32]}, "next_atom_beyond_those_A": 3.57, "Voronoi_volume_A3": 11.4, "from_the_nearest_W_site_A": 1.58, "Bader_charge_e": -1.2}, "over_the_lowest_form_eV": {"r²SCAN": 0.0}}], "lowest_form_over_the_lowest_state_of_P_here_eV": {"r²SCAN": 4.43, "PBEsol": 4.66, "RPBE": 4.18}, "main_hops": [{"hop": 1, "between_forms": ["A", "A"], "atoms_that_move_A": [["P", 2.24]], "P_at_the_top": {"neighbours_A": {"W": [2.17, 2.18, 2.19, 2.2]}, "next_atom_beyond_those_A": 2.75, "Voronoi_volume_A3": 12.1, "Bader_charge_e": -1.01}, "top_over_its_two_ends_eV": {"r²SCAN": [0.47, 0.47]}, "top_over_the_lowest_form_eV": {"r²SCAN": 0.47}}], "lowest_route_in_any_direction": {"hops_in_a_repeat": 2, "repeat_A": 3.17, "highest_hop": 1, "migration_barrier_eV": {"r²SCAN": 0.47, "PBEsol": 0.39, "RPBE": 0.39}}}], "at_the_boundary": [{"defect": "P on a site", "searched": {"PET-MAD": {"starts": 28, "forms": 12}, "r²SCAN": {"forms": 1}}, "forms": [{"form": "A", "P": {"height_A": 0.06, "neighbours_A": {"W": [2.49, 2.55, 2.55, 2.63, 2.63, 2.64, 2.64, 2.93, 2.94, 3.13, 3.14]}, "next_atom_beyond_those_A": 4.27, "Voronoi_volume_A3": 14.5, "from_the_nearest_W_site_A": 0.1, "Bader_charge_e": -1.21}, "over_the_lowest_form_eV": {"r²SCAN": 0.0}}], "lowest_form_over_the_lowest_state_of_P_here_eV": {"r²SCAN": 0.44, "PBEsol": 0.33, "RPBE": 0.49}}, {"defect": "P in place of W, with one W vacancy", "searched": {"PET-MAD": {"starts": 282, "forms": 311, "paths": 909}, "r²SCAN": {"forms": 42, "paths": 18, "further_tops_looked_at": 48}}, "forms": [{"form": "A", "P": {"height_A": 1.19, "neighbours_A": {"W": [2.37, 2.45, 2.47, 2.48, 2.51, 2.58, 2.65, 2.93]}, "next_atom_beyond_those_A": 3.24, "Voronoi_volume_A3": 14.0, "from_the_nearest_W_site_A": 1.03, "Bader_charge_e": -1.16}, "emptiest_W_site_before_it_was_emptied": {"height_A": 2.02, "neighbours_A": {"W": [2.59, 2.67, 2.68, 2.72, 2.72, 2.79, 3.11, 3.11, 3.15, 3.2, 3.2, 3.31, 3.31]}, "next_atom_beyond_those_A": 4.14, "Voronoi_volume_A3": 17.3}, "nearest_atom_to_that_site_now_A": 1.51, "P_to_that_A": 2.79, "host_atoms_well_off_their_sites": 2, "over_the_lowest_form_eV": {"r²SCAN": 0.0}}, {"form": "B", "P": {"height_A": 1.35, "neighbours_A": {"W": [2.37, 2.45, 2.47, 2.49, 2.51, 2.6, 2.67, 2.87]}, "next_atom_beyond_those_A": 3.18, "Voronoi_volume_A3": 14.0, "from_the_nearest_W_site_A": 0.89, "Bader_charge_e": -1.16}, "emptiest_W_site_before_it_was_emptied": {"height_A": 1.45, "neighbours_A": {"W": [2.68, 2.68, 2.69, 2.69, 2.7, 2.7, 2.76, 2.84, 3.11, 3.18, 3.18, 3.28, 3.28]}, "next_atom_beyond_those_A": 4.38, "Voronoi_volume_A3": 16.1}, "nearest_atom_to_that_site_now_A": 1.48, "P_to_that_A": 4.56, "host_atoms_well_off_their_sites": 2, "over_the_lowest_form_eV": {"r²SCAN": 0.05}}, {"form": "C", "P": {"height_A": 2.44, "neighbours_A": {"W": [2.38, 2.39, 2.44, 2.46, 2.53, 2.57, 2.6, 2.86]}, "next_atom_beyond_those_A": 3.18, "Voronoi_volume_A3": 13.7, "from_the_nearest_W_site_A": 0.65, "Bader_charge_e": -1.23}, "emptiest_W_site_before_it_was_emptied": {"height_A": 2.02, "neighbours_A": {"W": [2.59, 2.67, 2.68, 2.72, 2.72, 2.79, 3.11, 3.11, 3.15, 3.2, 3.2, 3.31, 3.31]}, "next_atom_beyond_those_A": 4.14, "Voronoi_volume_A3": 17.3}, "nearest_atom_to_that_site_now_A": 1.52, "P_to_that_A": 4.97, "host_atoms_well_off_their_sites": 2, "over_the_lowest_form_eV": {"r²SCAN": 0.14}}, {"form": "D", "P": {"height_A": 0.37, "neighbours_A": {"W": [2.38, 2.41, 2.52, 2.55, 2.56, 2.61, 2.8]}, "next_atom_beyond_those_A": 3.14, "Voronoi_volume_A3": 15.1, "from_the_nearest_W_site_A": 0.82, "Bader_charge_e": -1.16}, "emptiest_W_site_before_it_was_emptied": {"height_A": 2.02, "neighbours_A": {"W": [2.59, 2.67, 2.68, 2.72, 2.72, 2.79, 3.11, 3.11, 3.15, 3.2, 3.2, 3.31, 3.31]}, "next_atom_beyond_those_A": 4.14, "Voronoi_volume_A3": 17.3}, "nearest_atom_to_that_site_now_A": 1.54, "P_to_that_A": 2.04, "host_atoms_well_off_their_sites": 3, "over_the_lowest_form_eV": {"r²SCAN": 1.48}}, {"form": "E", "P": {"height_A": 1.1, "neighbours_A": {"W": [2.46, 2.5, 2.56, 2.6, 2.61, 2.69]}, "next_atom_beyond_those_A": 2.97, "Voronoi_volume_A3": 17.6, "from_the_nearest_W_site_A": 0.85, "Bader_charge_e": -0.98}, "emptiest_W_site_before_it_was_emptied": {"height_A": 2.12, "neighbours_A": {"W": [2.63, 2.68, 2.72, 2.75, 2.75, 2.8, 2.89, 2.89, 3.13, 3.13, 3.17, 3.18, 3.18]}, "next_atom_beyond_those_A": 4.14, "Voronoi_volume_A3": 16.4}, "nearest_atom_to_that_site_now_A": 1.63, "P_to_that_A": 2.36, "host_atoms_well_off_their_sites": 1, "over_the_lowest_form_eV": {"r²SCAN": 1.99}}, {"form": "F", "P": {"height_A": 0.15, "neighbours_A": {"W": [2.51, 2.52, 2.55, 2.62, 2.67, 2.68, 2.72]}, "next_atom_beyond_those_A": 3.19, "Voronoi_volume_A3": 16.5, "from_the_nearest_W_site_A": 1.02, "Bader_charge_e": -0.93}, "emptiest_W_site_before_it_was_emptied": {"height_A": 0.05, "neighbours_A": {"W": [2.59, 2.63, 2.68, 2.69, 2.69, 2.69, 2.69, 2.98, 3.01, 3.08, 3.08]}, "next_atom_beyond_those_A": 4.28, "Voronoi_volume_A3": 15.6}, "nearest_atom_to_that_site_now_A": 2.05, "P_to_that_A": 3.93, "host_atoms_well_off_their_sites": 1, "over_the_lowest_form_eV": {"r²SCAN": 2.57}}], "lowest_form_over_the_lowest_state_of_P_here_eV": {"r²SCAN": 2.24, "PBEsol": 2.08, "RPBE": 2.11}, "main_hops": [{"hop": 1, "between_forms": ["one that isn't listed", "one that isn't listed"], "atoms_that_move_A": [["W", 2.27]], "W_at_the_top": {"height_A": 0.77, "neighbours_A": {"P": [2.41], "W": [2.57, 2.7, 2.78, 2.85, 2.86, 2.96, 3.07]}, "next_atom_beyond_those_A": 3.27, "Voronoi_volume_A3": 18.4, "Bader_charge_e": 0.18}, "top_over_the_lowest_form_eV": {"r²SCAN": 1.83}}, {"hop": 2, "between_forms": ["C", "D"], "atoms_that_move_A": [["P", 2.18], ["W", 1.88]], "P_at_the_top": {"height_A": 1.69, "neighbours_A": {"W": [2.37, 2.37, 2.45, 2.47, 2.47, 2.5]}, "next_atom_beyond_those_A": 3.02, "Voronoi_volume_A3": 14.5, "Bader_charge_e": -1.16}, "top_over_its_two_ends_eV": {"r²SCAN": [1.74, 0.4]}, "top_over_the_lowest_form_eV": {"r²SCAN": 1.88}}, {"hop": 3, "between_forms": ["E", "F"], "atoms_that_move_A": [["W", 1.73], ["P", 1.55], ["W", 1.37]], "P_at_the_top": {"height_A": 0.73, "neighbours_A": {"W": [2.48, 2.6, 2.67, 2.68, 2.74, 2.76, 2.96, 3.01, 3.13]}, "next_atom_beyond_those_A": 3.33, "Voronoi_volume_A3": 17.7, "Bader_charge_e": -0.9}, "top_over_its_two_ends_eV": {"r²SCAN": [0.86, 0.28]}, "top_over_the_lowest_form_eV": {"r²SCAN": 2.85}}], "lowest_route_along_[1-10]": {"hops_in_a_repeat": 10, "repeat_A": {"[1-10]": 4.48, "[22-1]": 0.0}, "highest_hop": 2, "migration_barrier_eV": {"r²SCAN": 1.88, "PBEsol": 1.81, "RPBE": 1.68}}, "lowest_route_along_[22-1]": {"hops_in_a_repeat": 15, "repeat_A": {"[1-10]": 2.24, "[22-1]": 4.75}, "highest_hop": 3, "migration_barrier_eV": {"r²SCAN": 2.85, "PBEsol": 2.79, "RPBE": 2.62}}}, {"defect": "P as an interstitial, or on a site beside an interstitial W atom", "searched": {"PET-MAD": {"starts": 195, "forms": 84, "paths": 1089}, "r²SCAN": {"forms": 9, "paths": 3, "further_tops_looked_at": 74}}, "forms": [{"form": "A", "P": {"height_A": 0.06, "neighbours_A": {"W": [2.4, 2.41, 2.42, 2.46, 2.47, 2.51, 2.65]}, "next_atom_beyond_those_A": 3.12, "Voronoi_volume_A3": 14.1, "from_the_nearest_W_site_A": 1.64, "Bader_charge_e": -1.15}, "host_atoms_well_off_their_sites": 1, "over_the_lowest_form_eV": {"r²SCAN": 0.0}}, {"form": "B", "P": {"height_A": 0.06, "neighbours_A": {"W": [2.4, 2.42, 2.42, 2.47, 2.47, 2.51, 2.64]}, "next_atom_beyond_those_A": 3.25, "Voronoi_volume_A3": 14.2, "from_the_nearest_W_site_A": 1.63, "Bader_charge_e": -1.15}, "host_atoms_well_off_their_sites": 1, "over_the_lowest_form_eV": {"r²SCAN": 0.03}}, {"form": "C", "P": {"height_A": 1.32, "neighbours_A": {"W": [2.24, 2.3, 2.46, 2.48, 2.52, 2.68]}, "next_atom_beyond_those_A": 2.84, "Voronoi_volume_A3": 13.8, "from_the_nearest_W_site_A": 1.67, "Bader_charge_e": -1.09}, "over_the_lowest_form_eV": {"r²SCAN": 1.24}}, {"form": "D", "P": {"height_A": 0.06, "neighbours_A": {"W": [2.51, 2.56, 2.61, 2.61, 2.69, 2.69, 2.74, 2.74, 2.94, 2.94, 3.12, 3.12]}, "next_atom_beyond_those_A": 4.35, "Voronoi_volume_A3": 14.6, "from_the_nearest_W_site_A": 0.08, "Bader_charge_e": -1.05}, "W_atom_farthest_off_a_site": {"height_A": 0.03, "neighbours_A": {"W": [2.44, 2.58, 2.6, 2.62, 2.65, 2.68], "P": [2.61]}, "next_atom_beyond_those_A": 3.2, "Voronoi_volume_A3": 16.0, "from_the_nearest_W_site_A": 1.3}, "P_to_that_A": 2.61, "host_atoms_well_off_their_sites": 2, "over_the_lowest_form_eV": {"r²SCAN": 3.09}}], "lowest_form_over_the_lowest_state_of_P_here_eV": {"r²SCAN": 0.0, "PBEsol": 0.0, "RPBE": 0.0}, "main_hops": [{"hop": 1, "between_forms": ["A", "C"], "atoms_that_move_A": [["P", 3.22], ["W", 0.85]], "P_at_the_top": {"height_A": 0.84, "neighbours_A": {"W": [2.22, 2.26, 2.4, 2.47, 2.51]}, "next_atom_beyond_those_A": 2.87, "Voronoi_volume_A3": 14.6, "Bader_charge_e": -0.97}, "top_over_its_two_ends_eV": {"r²SCAN": [1.61, 0.37]}, "top_over_the_lowest_form_eV": {"r²SCAN": 1.61}}, {"hop": 2, "between_forms": ["D", "A"], "atoms_that_move_A": [["W", 2.75], ["P", 2.64], ["W", 1.3], ["W", 0.87]], "P_at_the_top": {"height_A": 0.07, "neighbours_A": {"W": [2.34, 2.35, 2.43, 2.5, 2.73, 2.74, 2.77]}, "next_atom_beyond_those_A": 3.18, "Voronoi_volume_A3": 14.6, "Bader_charge_e": -1.09}, "top_over_its_two_ends_eV": {"r²SCAN": [1.52, 4.61]}, "top_over_the_lowest_form_eV": {"r²SCAN": 4.61}}], "lowest_route_along_[1-10]": {"hops_in_a_repeat": 3, "repeat_A": {"[1-10]": 4.48, "[22-1]": 0.0}, "highest_hop": 1, "migration_barrier_eV": {"r²SCAN": 1.61, "PBEsol": 1.6, "RPBE": 1.54}}, "lowest_route_along_[22-1]": {"hops_in_a_repeat": 4, "repeat_A": {"[1-10]": 2.24, "[22-1]": 4.75}, "highest_hop": 2, "migration_barrier_eV": {"r²SCAN": 4.61, "PBEsol": 4.42, "RPBE": 4.32}}}], "result": {"in the perfect crystal": {"carried_in_r²SCAN_by": "P as an interstitial, or on a site beside an interstitial W atom", "activation_energy_eV": {"r²SCAN": 4.9, "PBEsol": 4.85, "RPBE": 4.56}}, "along [1-10]": {"carried_in_r²SCAN_by": "P as an interstitial, or on a site beside an interstitial W atom", "activation_energy_eV": {"r²SCAN": 1.61, "PBEsol": 1.6, "RPBE": 1.54}}, "along [22-1]": {"carried_in_r²SCAN_by": "P as an interstitial, or on a site beside an interstitial W atom", "activation_energy_eV": {"r²SCAN": 4.61, "PBEsol": 4.42, "RPBE": 4.32}}, "segregation_energy_eV_negative_if_bound": {"r²SCAN": -3.01, "PBEsol": -2.65, "RPBE": -2.75}, "easiest_top_over_the_lowest_state_in_the_perfect_crystal_eV": {"r²SCAN": -1.4, "PBEsol": -1.05, "RPBE": -1.21}, "easiest_direction_less_the_perfect_crystal_eV": {"r²SCAN": -3.29, "PBEsol": -3.24, "RPBE": -3.03}, "agreement": "The methods agree on the sign. In r²SCAN, PBEsol and RPBE the activation energy is lower along the boundary. They span 0.26 eV, or 8% of the largest.", "with_the_segregation_energy_counted": {"about": "That difference plus the segregation energy is the change in the activation energy of the flux of P, while it's dilute and in equilibrium with the perfect crystal. A strongly bound one soon fills its sites, and then gains less.", "easiest_direction_less_the_perfect_crystal_eV": {"r²SCAN": -6.3, "PBEsol": -5.89, "RPBE": -5.77}, "agreement": "The methods agree on the sign. In r²SCAN, PBEsol and RPBE that flux has a lower activation energy along the boundary. They span 0.53 eV, or 8% of the largest."}, "log10_rates": {"about": "The common logarithm of (kT/h) exp(−E/kT), per second, with that activation energy as E. The prefactor is assumed, and entropies and correlation are left out, so it may be off by a few powers of ten.", "at_100_C": {"easiest direction": {"r²SCAN": -8.9, "PBEsol": -8.7, "RPBE": -7.9, "spread": 1.0}, "perfect crystal": {"r²SCAN": -53.3, "PBEsol": -52.6, "RPBE": -48.7, "spread": 4.6}}, "at_400_C": {"easiest direction": {"r²SCAN": 1.1, "PBEsol": 1.2, "RPBE": 1.6, "spread": 0.5}, "perfect crystal": {"r²SCAN": -23.5, "PBEsol": -23.2, "RPBE": -21.0, "spread": 2.5}}}}, "structures": {"of": "P as an interstitial, or on a site beside an interstitial W atom, at the boundary, relaxed in r²SCAN", "cell_A": [[8.9633, 0.0, 0.0], [0.0, 9.507, 0.0], [0.0, 0.0, 26.0919]], "boundary_at_z_A": 13.05, "symbols": "W W W W W W W W W W W W W W W W W W W W W W W W W W W W W W W W W W W W W W W W W W W W W W W W W W W W W W W W W W W W W W W W W W W W W W W W W W W W W W W W W W W W W W W W W W W W W W W W W W W W W W W W W W W W W W W W W W W W W W W W W W W W W W W W W W W W W W W W P", "lowest_form_A": [[-1.12, 2.42, 0.05], [1.12, 4.51, 0.35], [1.12, 1.89, 1.45], [1.12, 1.8, 24.79], [3.36, 2.42, 0.05], [5.6, 4.51, 0.35], [5.6, 1.89, 1.45], [5.6, 1.8, 24.79], [1.12, 7.17, 0.05], [3.36, 9.26, 0.35], [3.36, 6.64, 1.45], [3.36, 6.55, 24.79], [5.6, 7.17, 0.05], [7.84, 9.26, 0.35], [7.84, 6.64, 1.45], [7.84, 6.55, 24.79], [-1.12, 4.04, 2.11], [3.36, 1.34, 2.85], [1.12, 3.48, 3.59], [1.12, 0.81, 4.35], [-1.12, 2.94, 5.07], [3.36, 0.3, 5.82], [1.11, 2.41, 6.58], [-1.12, 4.52, 7.32], [3.35, 1.89, 8.04], [1.11, 4.01, 8.8], [1.1, 1.35, 9.57], [-1.14, 3.49, 10.32], [3.38, 0.77, 10.92], [1.1, 2.98, 11.73], [3.31, 2.28, 13.12], [0.32, 0.27, 13.11], [1.11, 2.91, 14.52], [3.4, 0.74, 15.29], [-1.12, 3.43, 15.94], [1.12, 1.29, 16.68], [1.13, 3.95, 17.44], [3.36, 1.82, 18.19], [-1.11, 4.46, 18.91], [1.12, 2.35, 19.67], [3.37, 0.24, 20.42], [-1.12, 2.87, 21.15], [1.12, 0.74, 21.88], [1.12, 3.4, 22.65], [3.36, 1.27, 23.41], [-1.12, 3.98, 24.08], [3.36, 4.04, 2.11], [7.84, 1.34, 2.86], [5.6, 3.48, 3.59], [5.6, 0.81, 4.35], [3.35, 2.94, 5.07], [7.84, 0.3, 5.82], [5.6, 2.41, 6.57], [3.35, 4.51, 7.32], [7.83, 1.89, 8.04], [5.59, 4.0, 8.79], [5.58, 1.35, 9.54], [3.34, 3.48, 10.32], [7.77, 0.81, 10.97], [5.54, 2.95, 11.72], [7.81, 2.47, 13.1], [5.77, 0.22, 13.43], [5.57, 2.9, 14.5], [7.8, 0.78, 15.24], [3.36, 3.42, 15.94], [5.6, 1.3, 16.7], [5.6, 3.94, 17.44], [7.85, 1.83, 18.19], [3.36, 4.46, 18.92], [5.61, 2.35, 19.67], [7.85, 0.24, 20.42], [3.36, 2.87, 21.15], [5.61, 0.74, 21.88], [5.6, 3.4, 22.65], [7.84, 1.27, 23.41], [3.36, 3.98, 24.08], [1.12, 8.79, 2.11], [5.6, 6.1, 2.85], [3.36, 8.23, 3.59], [3.36, 5.57, 4.35], [1.12, 7.69, 5.08], [5.6, 5.05, 5.82], [3.36, 7.16, 6.57], [1.11, 9.28, 7.32], [5.6, 6.63, 8.05], [3.36, 8.74, 8.78], [3.36, 6.06, 9.52], [1.11, 8.22, 10.3], [5.6, 5.51, 11.0], [3.44, 7.58, 11.67], [5.65, 7.07, 13.1], [3.37, 4.99, 13.37], [3.45, 7.58, 14.56], [5.61, 5.48, 15.2], [1.13, 8.18, 15.94], [3.38, 6.02, 16.7], [3.37, 8.68, 17.46], [5.62, 6.57, 18.17], [1.13, 9.22, 18.92], [3.37, 7.1, 19.67], [5.61, 4.99, 20.41], [1.13, 7.62, 21.14], [3.37, 5.5, 21.88], [3.36, 8.16, 22.65], [5.6, 6.02, 23.41], [1.12, 8.73, 24.08], [5.6, 8.79, 2.11], [10.08, 6.1, 2.85], [7.84, 8.23, 3.59], [7.84, 5.57, 4.35], [5.6, 7.69, 5.08], [10.08, 5.05, 5.82], [7.84, 7.16, 6.58], [5.6, 9.27, 7.31], [10.07, 6.64, 8.06], [7.84, 8.76, 8.79], [7.84, 6.08, 9.55], [5.62, 8.22, 10.3], [10.09, 5.55, 11.05], [7.84, 7.68, 11.72], [10.14, 7.19, 13.1], [7.88, 5.1, 13.45], [7.87, 7.64, 14.52], [10.11, 5.49, 15.16], [5.63, 8.17, 15.95], [7.86, 6.04, 16.68], [7.85, 8.69, 17.45], [10.09, 6.58, 18.16], [5.61, 9.21, 18.92], [7.85, 7.1, 19.67], [10.09, 4.99, 20.41], [5.61, 7.62, 21.15], [7.85, 5.5, 21.88], [7.85, 8.16, 22.65], [10.09, 6.02, 23.41], [5.61, 8.73, 24.08], [2.69, -0.14, 13.1]], "top_of_the_easiest_route_A": [[-1.12, 2.42, 0.05], [1.12, 4.51, 0.35], [1.12, 1.89, 1.45], [1.12, 1.8, 24.79], [3.36, 2.42, 0.05], [5.6, 4.51, 0.35], [5.6, 1.89, 1.45], [5.6, 1.8, 24.79], [1.12, 7.17, 0.05], [3.36, 9.26, 0.35], [3.36, 6.64, 1.45], [3.36, 6.55, 24.79], [5.6, 7.17, 0.05], [7.84, 9.26, 0.35], [7.84, 6.64, 1.45], [7.84, 6.55, 24.79], [-1.13, 4.04, 2.11], [3.34, 1.34, 2.85], [1.1, 3.47, 3.59], [1.09, 0.81, 4.34], [-1.16, 2.93, 5.07], [3.32, 0.29, 5.81], [1.07, 2.4, 6.56], [-1.17, 4.5, 7.32], [3.3, 1.88, 8.02], [1.06, 3.99, 8.79], [0.99, 1.35, 9.51], [-1.17, 3.46, 10.35], [3.12, 0.79, 10.84], [1.11, 2.92, 11.73], [3.4, 2.26, 13.12], [1.15, 0.25, 13.47], [1.2, 2.89, 14.5], [3.43, 0.76, 15.26], [-1.04, 3.46, 15.94], [1.21, 1.32, 16.71], [1.19, 3.96, 17.44], [3.43, 1.84, 18.19], [-1.07, 4.47, 18.92], [1.17, 2.36, 19.68], [3.4, 0.25, 20.42], [-1.08, 2.88, 21.16], [1.15, 0.75, 21.89], [1.14, 3.41, 22.66], [3.38, 1.27, 23.41], [-1.1, 3.98, 24.09], [3.35, 4.04, 2.1], [7.83, 1.34, 2.85], [5.58, 3.47, 3.59], [5.57, 0.81, 4.34], [3.33, 2.92, 5.07], [7.8, 0.29, 5.82], [5.55, 2.4, 6.57], [3.32, 4.5, 7.31], [7.77, 1.88, 8.04], [5.55, 3.98, 8.8], [5.54, 1.33, 9.54], [3.32, 3.47, 10.33], [7.78, 0.77, 11.0], [5.59, 2.9, 11.73], [7.88, 2.37, 13.12], [5.96, 0.36, 13.92], [5.67, 2.95, 14.55], [8.04, 0.78, 15.3], [3.43, 3.45, 15.94], [5.68, 1.33, 16.75], [5.66, 3.97, 17.45], [7.91, 1.85, 18.2], [3.41, 4.48, 18.92], [5.65, 2.37, 19.69], [7.88, 0.25, 20.43], [3.4, 2.88, 21.16], [5.63, 0.75, 21.89], [5.63, 3.41, 22.66], [7.86, 1.27, 23.41], [3.38, 3.98, 24.08], [1.11, 8.79, 2.11], [5.59, 6.09, 2.85], [3.34, 8.22, 3.59], [3.33, 5.56, 4.34], [1.08, 7.68, 5.07], [5.56, 5.04, 5.82], [3.32, 7.14, 6.56], [1.06, 9.26, 7.3], [5.56, 6.61, 8.04], [3.28, 8.72, 8.74], [3.3, 6.04, 9.51], [1.04, 8.2, 10.29], [5.56, 5.49, 11.05], [3.23, 7.5, 11.66], [5.59, 7.19, 13.09], [3.4, 4.96, 13.45], [3.4, 7.68, 14.51], [5.65, 5.53, 15.15], [1.19, 8.18, 15.94], [3.42, 6.06, 16.67], [3.42, 8.71, 17.46], [5.65, 6.58, 18.18], [1.18, 9.22, 18.93], [3.41, 7.11, 19.68], [5.64, 5.0, 20.42], [1.16, 7.63, 21.15], [3.39, 5.5, 21.89], [3.38, 8.16, 22.66], [5.62, 6.03, 23.41], [1.14, 8.73, 24.08], [5.59, 8.79, 2.11], [10.07, 6.09, 2.85], [7.82, 8.22, 3.59], [7.81, 5.56, 4.35], [5.57, 7.68, 5.07], [10.04, 5.04, 5.82], [7.8, 7.15, 6.57], [5.55, 9.26, 7.3], [10.02, 6.62, 8.05], [7.78, 8.74, 8.79], [7.79, 6.07, 9.56], [5.53, 8.15, 10.23], [10.02, 5.5, 11.01], [7.83, 7.69, 11.72], [10.06, 7.1, 13.11], [7.86, 5.04, 13.45], [7.9, 7.65, 14.54], [10.15, 5.5, 15.19], [5.67, 8.18, 16.0], [7.9, 6.06, 16.69], [7.92, 8.7, 17.48], [10.14, 6.59, 18.17], [5.66, 9.23, 18.94], [7.89, 7.11, 19.68], [10.13, 5.0, 20.42], [5.64, 7.63, 21.16], [7.88, 5.5, 21.89], [7.87, 8.16, 22.66], [10.1, 6.03, 23.41], [5.62, 8.74, 24.08], [4.66, -0.16, 12.2]]}, "notes_on_the_results": {"doubts": ["For P as an interstitial, or on a site beside an interstitial W atom, at the boundary: its highest hop along [22-1] moves 4 atoms at once, by 7.6 Å in all, in a cell only 9.0 Å wide, so its barrier may depend on that width."]}, "run_times": ["search for forms and paths on the learned potential PET-MAD, 38 runs (127 to 137 atoms): 2 to 1,564 s each on 8 vCPUs (AMD EPYC, Intel Xeon).", "search for forms and paths on the learned potential PET-MAD, 2 runs (135 to 137 atoms): 4,822 to 5,083 s each on 16 vCPUs (AMD EPYC).", "force constants on the learned potential PET-MAD, from which DFT's optimiser starts, 22 runs (135 to 137 atoms): 28 to 262 s each on 8 vCPUs (AMD EPYC, Intel Xeon).", "r²SCAN relaxations of forms, paths and saddles in the DFT code, 36 runs (135 to 137 atoms): 11 to 165 s each on one H100.", "r²SCAN single point, with a search for lower electronic states, in the DFT code, 23 runs (127 to 137 atoms): 26 to 54 s each on one H100.", "PBEsol stresses of the perfect crystal, for its lattice, in the DFT code (1 atoms): 4 s on 16 vCPUs (AMD EPYC).", "PBEsol single point, with a search for lower electronic states, in the DFT code, 15 runs (127 to 137 atoms): 13 to 40 s each on one H100.", "RPBE stresses of the perfect crystal, for its lattice, in the DFT code (1 atoms): 5 s on 16 vCPUs (AMD EPYC).", "RPBE single point, with a search for lower electronic states, in the DFT code, 15 runs (127 to 137 atoms): 13 to 26 s each on one H100.", "r²SCAN single point, with a search for lower electronic states, in the DFT code (136 atoms): 35 s on one H200.", "PBEsol single point, with a search for lower electronic states, in the DFT code, 2 runs (128 to 136 atoms): 88 to 303 s each on 16 vCPUs (AMD EPYC).", "RPBE single point, with a search for lower electronic states, in the DFT code, 2 runs (128 to 136 atoms): 81 to 293 s each on 16 vCPUs (AMD EPYC).", "r²SCAN relaxations of forms, paths and saddles in the DFT code, 9 runs (127 to 129 atoms): 215 to 1,447 s each on 8 vCPUs (AMD EPYC 9755).", "r²SCAN single point, with a search for lower electronic states, in the DFT code (128 atoms): 241 s on 16 vCPUs (AMD EPYC)."]}